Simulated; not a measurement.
{"formula": "Rb2MgCl4", "space_group": "I4/mmm", "property": "spin–orbit splittings at the band edges", "method": {"name": "r²SCAN with spin–orbit coupling", "program": "dft", "known_error": "In our tests on 11 semiconductors with no atom heavier than tellurium, r²SCAN's split-off energies were typically 5% under the measured ones (in Carrier and Wei, arXiv:cond-mat/0403409), while its gaps are usually too narrow, and its spin splittings have had only one test against measurement (Sakano et al., arXiv:1205.3005)."}, "notes": ["The bands, and so the gap, were made self-consistent with spin–orbit coupling, with no atom moved.", "The crystal has an inversion, which with time reversal keeps every level twofold, so no band's spins are split.", "Coordinates of k are in the reciprocal axes of the conventional cell.", "The remaining notes are on the crystal's structure and ground state.", "The gap of a halide in r²SCAN+rVV10 is typically 25 to 35% too narrow, by our tests."], "caution": "The crystal's structure or ground state is in some doubt; see the notes after the results.", "values": {"r²SCAN_gap_without_the_coupling_eV": 5.76, "r²SCAN_gap_with_the_coupling_eV": 5.76, "valence_top_at": "zone-boundary point k = (0.5, 0.5, 0)", "conduction_bottom_at": "Γ", "valence_spin_splitting_meV": 0, "valence_spin_splitting_coefficient_α_eV_Å": 0, "conduction_spin_splitting_meV": 0, "conduction_spin_splitting_coefficient_α_eV_Å": 0}, "structure": {"cell": {"a": 4.949, "c": 16.098}, "sites": [["Rb", "4e", 0, 0, 0.3569], ["Mg", "2a", 0, 0, 0], ["Cl", "4c", 0, 0.5, 0], ["Cl", "4e", 0, 0, 0.1558]], "relaxed_in": "r²SCAN+rVV10", "starting_structure": "a calculated one from the Materials Project"}, "ground_state": {"method": "r²SCAN+rVV10", "program": "dft", "energy_above_hull_meV_per_atom": 0, "magnetic_order": "none"}, "notes_on_the_results": {"notes": ["Without the coupling, the valence edge at the zone-boundary point k = (0.5, 0.5, 0) has three levels within 211 meV. With it, the second pair of levels there lies 63 meV lower than the first, and the third 224 meV lower. The closest fit to one threefold level has a split-off energy of 60 meV. That doesn't count as a value, since unrelated levels can fit an energy so far under their spread by chance.", "Without the coupling, the conduction edge isn't a threefold level that lies clear of the other bands, so it gets no split-off energy.", "The remaining notes are on the crystal's structure and ground state.", "Learned potentials relaxed some other structures of this formula and put them higher, and DFT didn't calculate them, so one may still be lower."]}, "run_times": {"this_property": ["r²SCAN single point, 2 runs (7 atoms): 4 s (75 k-points) and 5 s (243 k-points) on 4 vCPUs (AMD EPYC).", "r²SCAN single point with band energies, 2 runs (7 atoms, 75 k-points): 3 s (bands at 7 k-points) and 6 s (bands at 39 k-points) on 4 vCPUs (AMD EPYC).", "r²SCAN+SOC single point with band energies (7 atoms, 75 k-points, with a search for the band edges over many further k-points): 11 s on 16 vCPUs (AMD EPYC).", "Together these used 4.1 vCPU-minutes."]}}